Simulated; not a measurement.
{"material": "amorphous B₂O₃ on monolayer MoTe₂", "family": "amorphous insulators on monolayer channels", "design": {"channel": "MoTe2", "host": "B", "guest": null, "share": 0.3, "nitrogen": 0}, "what": "one periodic stack of amorphous B₂O₃ and monolayer MoTe₂, with two interfaces", "formula": "Mo12B72H8O112Te24", "method": "A stack is periodic, with one perfect trigonal prismatic sheet of 12 formula units between the two faces of a film of the insulator. The film was melted and quenched alone by the learned potential PET-MAD, with every mass set to 25 u, and four hydrogens on each face, which extra anions balance (two H₂O in an oxide). Restraints kept it within 21 Å, the anions apart, and each hydrogen on an anion near its face. That potential, with D3's dispersion, laid the sheet on the film and set the stack's height. Then r²SCAN+rVV10 relaxed its atoms for up to about eight steps at Γ, and r²SCAN at one other k-point lined up the sheet and the film's middle by the potentials at their atoms. The insulator's edges are medians over 6 cells of the glass alone, which PET-MAD quenched and r²SCAN relaxed. They are from PBE0 with 1/ε∞ of exact exchange, in one snapshot of PET-MAD's zero-point and 300 K vibrations. The sheet is cut from the 2H crystal, as r²SCAN+rVV10 relaxes that. Its edges are the free sheet's in HSE06, each moved as spin–orbit coupling moves r²SCAN's. The code is our DFT code, but for the crystal, the spin–orbit shifts and the glass's ε∞, which are VASP's.", "check_against_measurements": {"summary": "This method failed its check, against 20 barriers for holes by photoemission on MoS₂ and WS₂ of one or more layers. A change of insulator was 1.31 eV off (root mean square), where 0.5 was allowed and predicting no change gives 1.28. The values were 1.0 eV off, and the worst, one each of TiO₂ and ZnO, 2.5 eV. Three changes of channel on silica were 0.95 eV off, against 0.57. Six conduction edges by internal photoemission were from 0.4 eV too low to 1.4 eV too high. These figures are from before hydrogen was tethered to the anions in the melt. The channel's gap, which the barrier for electrons subtracts, is unchecked, as are the density, the permittivity and the bonds.", "properties": {}}, "caveats": ["The barriers rest on the dipoles of the film's faces, which the potential and the assumed amount of hydrogen set, and the standard errors leave that out. The potential feels no long-range field, and nothing keeps a film unpolarised. So a stack's barriers are for the film's middle, between faces whose own can differ by 2 eV. An insulator that is grown on a sheet may meet it quite differently, and its screening of the sheet's gap isn't included.", "A stack has a gap if r²SCAN gives it over 0.3 eV at its one k-point. The others are averaged in, and the mean is unsound if they are the majority.", "By our own rule, a cell is partly crystallised if its cations' strongest Bragg peak is over half a perfect crystal's. Glassy ones have 0.15 to 0.4 of it, and some lie between.", "The hybrid's gaps of these glasses can miss those of real films by about 2 eV either way. Silica's is 9.9 eV against a measured 8.9 (Afanas'ev and Stesmans, 2000).", "The quick quench leaves defects in some films, such as molecules of water, or silicon with under four anions."], "this_stack": {"electron_barrier_ev": 3.016, "hole_barrier_ev": 5.995, "r2scan_gap_at_one_k_point_ev": 1.533}, "mean_of_all_stacks": {"electron_barrier_ev": 3.037, "hole_barrier_ev": 5.974, "percent_with_a_gap": 100.0}, "partly_crystallised": false, "strongest_bragg_peak_of_the_cations": 0.113, "closest_pair_across_without_hydrogen": {"atoms": "Te–O", "angstrom": 3.14}, "hydrogens_on_no_anion": 0, "quench_ps": 15.0, "structure_from_learned_potential": {"lattice_angstrom": [[12.271, 0.0, 0.0], [-6.135, 10.627, 0.0], [0.0, 0.0, 28.738]], "sites_fractional": [["Mo", 0.1609, 0.6581, 0.0641], ["Te", 0.8267, 0.3246, 0.0012], ["Te", 0.828, 0.3235, 0.1262], ["Mo", 0.3276, 0.9922, 0.0642], ["Te", 0.9945, 0.6578, 0.0016], ["Te", 0.9954, 0.6587, 0.127], ["Mo", 0.1619, 0.1581, 0.0632], ["Te", 0.8291, 0.8243, 0.0008], ["Te", 0.8275, 0.825, 0.1261], ["Mo", 0.3276, 0.4912, 0.062], ["Te", 0.9947, 0.1579, 0.0007], ["Te", 0.9948, 0.1578, 0.1255], ["Mo", 0.4947, 0.8244, 0.0634], ["Te", 0.1603, 0.4922, 0.0004], ["Te", 0.1625, 0.491, 0.125], ["Mo", 0.4952, 0.3251, 0.0641], ["Te", 0.1615, 0.9906, 0.001], ["Te", 0.1609, 0.9926, 0.1267], ["Mo", 0.6616, 0.6584, 0.0634], ["Te", 0.3296, 0.3241, 0.0004], ["Te", 0.3272, 0.3258, 0.1257], ["Mo", 0.8277, 0.9909, 0.0632], ["Te", 0.4958, 0.6585, 0.0], ["Te", 0.4921, 0.6557, 0.1247], ["Mo", 0.6607, 0.1574, 0.0638], ["Te", 0.327, 0.8246, 0.0027], ["Te", 0.3287, 0.8251, 0.1263], ["Mo", 0.829, 0.4917, 0.0645], ["Te", 0.4944, 0.1581, 0.0015], ["Te", 0.495, 0.1587, 0.1267], ["Mo", 0.9953, 0.825, 0.064], ["Te", 0.6629, 0.4907, 0.0022], ["Te", 0.6616, 0.4926, 0.1265], ["Mo", 0.9944, 0.3248, 0.0631], ["Te", 0.6608, 0.9911, 0.0007], ["Te", 0.661, 0.9901, 0.1261], ["B", 0.0091, 0.1678, 0.743], ["O", 0.2886, 0.4748, 0.6296], ["B", 0.354, 0.5682, 0.458], ["O", 0.616, 0.5146, 0.4325], ["O", 0.996, 0.0041, 0.6228], ["O", 0.7575, 0.8138, 0.3416], ["O", 0.6628, 0.5394, 0.7788], ["O", 0.4041, 0.0853, 0.6641], ["O", 0.1808, 0.8378, 0.8981], ["O", 0.0489, 0.6494, 0.618], ["O", 0.2369, 0.4701, 0.4495], ["B", 0.7256, 0.6233, 0.7436], ["B", 0.4918, 0.0091, 0.4838], ["O", 0.8535, 0.1352, 0.2373], ["B", 0.3667, 0.1151, 0.4831], ["B", 0.6201, 0.6974, 0.6266], ["O", 0.1617, 0.9409, 0.5344], ["B", 0.9297, 0.7917, 0.7784], ["O", 0.4653, 0.8885, 0.4899], ["B", 0.4964, 0.4914, 0.4274], ["O", 0.417, 0.4253, 0.273], ["B", 0.765, 0.6411, 0.6609], ["O", 0.5034, 0.9197, 0.8068], ["O", 0.251, 0.8707, 0.6738], ["O", 0.3999, 0.7968, 0.4153], ["B", 0.3609, 0.5221, 0.8401], ["O", 0.717, 0.2933, 0.8562], ["O", 0.2961, 0.2283, 0.3505], ["B", 0.2678, 0.9202, 0.2361], ["B", 0.0901, 0.7187, 0.3752], ["O", 0.7652, 0.6493, 0.4901], ["O", 0.1712, 0.7132, 0.7295], ["O", 0.7334, 0.9852, 0.3631], ["B", 0.3959, 0.5859, 0.6309], ["O", 0.9265, 0.4093, 0.8797], ["O", 0.732, 0.6979, 0.6271], ["B", 0.5373, 0.4192, 0.5677], ["B", 0.8747, 0.6687, 0.3759], ["B", 0.0268, 0.9718, 0.728], ["B", 0.6181, 0.1098, 0.3013], ["B", 0.408, 0.784, 0.4629], ["B", 0.0216, 0.3167, 0.7984], ["B", 0.1483, 0.1734, 0.2649], ["O", 0.9209, 0.3192, 0.7782], ["O", 0.8688, 0.1937, 0.3852], ["O", 0.8107, 0.4022, 0.6044], ["O", 0.37, 0.0273, 0.2411], ["B", 0.6551, 0.4249, 0.7792], ["O", 0.6419, 0.0458, 0.8639], ["B", 0.6879, 0.4088, 0.2847], ["B", 0.8684, 0.2497, 0.7379], ["O", 0.4018, 0.0332, 0.4658], ["O", 0.7481, 0.7156, 0.2681], ["B", 0.6664, 0.1294, 0.5374], ["O", 0.6442, 0.0487, 0.2671], ["O", 0.628, 0.5301, 0.8986], ["B", 0.5338, 0.4993, 0.875], ["B", 0.1682, 0.43, 0.6143], ["O", 0.8695, 0.6299, 0.6573], ["O", 0.0213, 0.9044, 0.6894], ["O", 0.9416, 0.3835, 0.3409], ["B", 0.2962, 0.5946, 0.7724], ["O", 0.331, 0.7647, 0.8875], ["O", 0.4104, 0.3408, 0.5684], ["O", 0.5107, 0.9202, 0.6357], ["O", 0.3663, 0.6697, 0.4825], ["O", 0.9894, 0.9823, 0.5385], ["O", 0.1959, 0.5369, 0.7433], ["O", 0.7592, 0.2481, 0.5466], ["O", 0.1015, 0.3034, 0.6072], ["O", 0.5081, 0.5861, 0.6276], ["O", 0.6863, 0.1464, 0.3418], ["B", 0.7158, 0.5729, 0.5277], ["O", 0.6057, 0.141, 0.6334], ["B", 0.7387, 0.4445, 0.5839], ["O", 0.3706, 0.7273, 0.2306], ["O", 0.9525, 0.7223, 0.8099], ["O", 0.3954, 0.9772, 0.9023], ["O", 0.2792, 0.0351, 0.3322], ["B", 0.2393, 0.1024, 0.3584], ["B", 0.9764, 0.0337, 0.5788], ["B", 0.0716, 0.9615, 0.5143], ["O", 0.6053, 0.7625, 0.2198], ["O", 0.9353, 0.1182, 0.5752], ["O", 0.284, 0.9521, 0.5997], ["O", 0.3395, 0.8899, 0.3571], ["O", 0.4122, 0.2311, 0.2607], ["O", 0.4189, 0.1826, 0.5229], ["O", 0.9674, 0.6397, 0.3848], ["B", 0.5654, 0.0345, 0.8272], ["O", 0.5485, 0.1325, 0.8133], ["B", 0.7291, 0.6168, 0.4452], ["O", 0.5827, 0.4062, 0.3016], ["B", 0.2992, 0.8569, 0.8955], ["O", 0.8487, 0.6836, 0.3304], ["B", 0.2773, 0.6079, 0.2385], ["O", 0.431, 0.4651, 0.8522], ["B", 0.8556, 0.3705, 0.3084], ["O", 0.0125, 0.3363, 0.2163], ["B", 0.5314, 0.1578, 0.665], ["O", 0.1737, 0.8169, 0.2301], ["O", 0.1351, 0.5782, 0.8786], ["B", 0.9065, 0.2635, 0.2404], ["O", 0.0735, 0.5306, 0.6803], ["O", 0.0916, 0.0601, 0.2721], ["O", 0.0818, 0.3927, 0.8359], ["O", 0.6124, 0.3884, 0.5939], ["B", 0.2459, 0.9145, 0.345], ["O", 0.3011, 0.5102, 0.2418], ["O", 0.8485, 0.315, 0.2659], ["O", 0.8121, 0.684, 0.4112], ["O", 0.1227, 0.8234, 0.348], ["B", 0.3058, 0.3211, 0.3805], ["O", 0.5901, 0.5203, 0.5381], ["O", 0.0638, 0.24, 0.7821], ["B", 0.306, 0.4095, 0.257], ["B", 0.7547, 0.0464, 0.2627], ["O", 0.8959, 0.2709, 0.6105], ["O", 0.0666, 0.9633, 0.4663], ["B", 0.1653, 0.0438, 0.4396], ["O", 0.4161, 0.3855, 0.4033], ["B", 0.9767, 0.6989, 0.6308], ["O", 0.6877, 0.5905, 0.6989], ["O", 0.7769, 0.4168, 0.3156], ["O", 0.9144, 0.1762, 0.7207], ["B", 0.8267, 0.4076, 0.8577], ["B", 0.3183, 0.9721, 0.6457], ["O", 0.1212, 0.508, 0.6034], ["O", 0.1505, 0.0427, 0.3925], ["O", 0.5795, 0.3385, 0.8118], ["B", 0.7525, 0.9188, 0.3297], ["B", 0.4107, 0.8462, 0.7764], ["B", 0.2646, 0.6396, 0.8791], ["O", 0.6253, 0.0321, 0.5692], ["B", 0.8194, 0.3027, 0.5879], ["B", 0.1657, 0.3985, 0.4133], ["B", 0.2333, 0.004, 0.5719], ["O", 0.7276, 0.398, 0.7501], ["B", 0.3075, 0.7941, 0.389], ["O", 0.3702, 0.8962, 0.7428], ["B", 0.1458, 0.5957, 0.7169], ["B", 0.695, 0.2988, 0.7207], ["O", 0.0166, 0.9149, 0.7705], ["O", 0.6209, 0.8093, 0.6246], ["B", 0.4377, 0.1365, 0.2678], ["O", 0.7694, 0.2459, 0.7158], ["O", 0.2592, 0.1269, 0.5798], ["B", 0.6764, 0.7446, 0.2445], ["B", 0.8893, 0.6393, 0.8447], ["B", 0.7622, 0.1087, 0.3632], ["B", 0.0065, 0.9092, 0.6423], ["B", 0.6137, 0.2546, 0.8272], ["O", 0.1981, 0.2926, 0.2556], ["B", 0.5101, 0.8098, 0.6312], ["O", 0.1551, 0.5823, 0.2412], ["B", 0.2654, 0.8288, 0.7154], ["B", 0.9758, 0.2294, 0.5978], ["B", 0.4699, 0.3513, 0.2793], ["B", 0.3613, 0.2179, 0.557], ["O", 0.3671, 0.7198, 0.7811], ["O", 0.2058, 0.3409, 0.3818], ["O", 0.792, 0.5432, 0.5531], ["B", 0.9517, 0.3193, 0.3777], ["O", 0.5838, 0.2507, 0.6975], ["O", 0.2786, 0.1308, 0.4594], ["O", 0.8372, 0.5117, 0.837], ["B", 0.7865, 0.7401, 0.3151], ["O", 0.0485, 0.3813, 0.4081], ["O", 0.3981, 0.699, 0.6365], ["O", 0.6062, 0.1079, 0.4958], ["O", 0.6987, 0.4063, 0.2373], ["O", 0.8828, 0.6842, 0.8873], ["O", 0.5347, 0.1509, 0.2946], ["O", 0.771, 0.9557, 0.2837], ["B", 0.5834, 0.0318, 0.6127], ["O", 0.8209, 0.7421, 0.7528], ["O", 0.0075, 0.817, 0.616], ["O", 0.3305, 0.5769, 0.8749], ["O", 0.3297, 0.5169, 0.7951], ["B", 0.0474, 0.4591, 0.8641], ["B", 0.078, 0.563, 0.6337], ["O", 0.1834, 0.7023, 0.3947], ["O", 0.0479, 0.091, 0.7254], ["O", 0.464, 0.5744, 0.4452], ["H", 0.4549, 0.7382, 0.2283], ["H", 0.0532, 0.4255, 0.225], ["H", 0.1503, 0.6592, 0.2375], ["H", 0.7696, 0.3974, 0.2285], ["H", 0.6907, 0.1333, 0.8733], ["H", 0.4766, 0.9823, 0.9015], ["H", 0.1145, 0.7528, 0.8928], ["H", 0.8055, 0.6241, 0.9028]]}, "structure_after_r2scan": {"lattice_angstrom": [[12.271, 0.0, 0.0], [-6.135, 10.627, 0.0], [0.0, 0.0, 28.738]], "sites_fractional": [["Mo", 0.1863, 0.6852, 0.0726], ["Te", 0.8544, 0.3533, 0.0104], ["Te", 0.8549, 0.3529, 0.1347], ["Mo", 0.3555, 0.0224, 0.0727], ["Te", 0.0212, 0.6865, 0.0097], ["Te", 0.0218, 0.6865, 0.1358], ["Mo", 0.1876, 0.1852, 0.072], ["Te", 0.8562, 0.8539, 0.0101], ["Te", 0.8551, 0.8531, 0.1343], ["Mo", 0.3546, 0.5204, 0.0707], ["Te", 0.0216, 0.1865, 0.0095], ["Te", 0.0224, 0.1865, 0.135], ["Mo", 0.5229, 0.8529, 0.0723], ["Te", 0.1868, 0.5201, 0.009], ["Te", 0.1899, 0.52, 0.1342], ["Mo", 0.5241, 0.3542, 0.0717], ["Te", 0.1888, 0.0195, 0.0095], ["Te", 0.1889, 0.0209, 0.1356], ["Mo", 0.6873, 0.6857, 0.0719], ["Te", 0.3553, 0.352, 0.0092], ["Te", 0.356, 0.3546, 0.1334], ["Mo", 0.8552, 0.0211, 0.0724], ["Te", 0.5224, 0.6874, 0.0086], ["Te", 0.5191, 0.6838, 0.1338], ["Mo", 0.6869, 0.1851, 0.0725], ["Te", 0.3541, 0.8533, 0.0115], ["Te", 0.3555, 0.8535, 0.1347], ["Mo", 0.8552, 0.5215, 0.0727], ["Te", 0.5221, 0.1865, 0.0093], ["Te", 0.5226, 0.1885, 0.1351], ["Mo", 0.0237, 0.8535, 0.0726], ["Te", 0.6902, 0.521, 0.0093], ["Te", 0.688, 0.521, 0.1352], ["Mo", 0.0227, 0.3531, 0.0723], ["Te", 0.6883, 0.02, 0.0096], ["Te", 0.6881, 0.0191, 0.1354], ["B", 0.9793, 0.1616, 0.7329], ["O", 0.2385, 0.4524, 0.6073], ["B", 0.4112, 0.5849, 0.4516], ["O", 0.6181, 0.4606, 0.4396], ["O", 0.9872, 0.9933, 0.61], ["O", 0.8099, 0.8315, 0.3492], ["O", 0.6343, 0.5313, 0.7734], ["O", 0.3646, 0.0753, 0.657], ["O", 0.2216, 0.8342, 0.8952], ["O", 0.996, 0.6219, 0.6212], ["O", 0.2854, 0.4999, 0.4542], ["B", 0.6843, 0.6179, 0.7383], ["B", 0.4999, 0.018, 0.4672], ["O", 0.8947, 0.1631, 0.2527], ["B", 0.3446, 0.0918, 0.468], ["B", 0.5689, 0.6773, 0.6148], ["O", 0.1248, 0.9507, 0.5266], ["B", 0.8881, 0.7876, 0.7722], ["O", 0.5127, 0.9155, 0.463], ["B", 0.5083, 0.4555, 0.4283], ["O", 0.4508, 0.4364, 0.2803], ["B", 0.7102, 0.6261, 0.6557], ["O", 0.4766, 0.9068, 0.7986], ["O", 0.2182, 0.8581, 0.6677], ["O", 0.4302, 0.7806, 0.397], ["B", 0.3439, 0.4914, 0.8318], ["O", 0.712, 0.287, 0.8419], ["O", 0.2913, 0.2343, 0.3478], ["B", 0.3156, 0.9332, 0.2562], ["B", 0.1167, 0.7271, 0.3878], ["O", 0.7833, 0.6214, 0.4854], ["O", 0.1448, 0.6931, 0.7198], ["O", 0.7748, 0.9935, 0.3752], ["B", 0.3442, 0.564, 0.6125], ["O", 0.9178, 0.4203, 0.8687], ["O", 0.6797, 0.677, 0.6191], ["B", 0.5219, 0.4199, 0.5544], ["B", 0.8992, 0.6596, 0.3796], ["B", 0.9941, 0.9637, 0.7187], ["B", 0.6529, 0.122, 0.3182], ["B", 0.4643, 0.7997, 0.4434], ["B", 0.0025, 0.3195, 0.7864], ["B", 0.1942, 0.1888, 0.2764], ["O", 0.9026, 0.3242, 0.7663], ["O", 0.8962, 0.1979, 0.4046], ["O", 0.7595, 0.3742, 0.612], ["O", 0.4173, 0.0417, 0.2542], ["B", 0.6304, 0.4182, 0.7709], ["O", 0.6619, 0.0444, 0.8361], ["B", 0.7188, 0.4234, 0.3029], ["B", 0.8406, 0.2461, 0.7288], ["O", 0.3907, 0.0148, 0.4544], ["O", 0.8122, 0.7477, 0.2734], ["B", 0.636, 0.1334, 0.5299], ["O", 0.6851, 0.0695, 0.2828], ["O", 0.5695, 0.4404, 0.8959], ["B", 0.4908, 0.4325, 0.8678], ["B", 0.1127, 0.4052, 0.5998], ["O", 0.8113, 0.608, 0.6541], ["O", 0.9941, 0.8954, 0.6808], ["O", 0.9635, 0.3916, 0.3638], ["B", 0.276, 0.5805, 0.7678], ["O", 0.3435, 0.7284, 0.892], ["O", 0.4002, 0.3454, 0.5421], ["O", 0.4553, 0.8975, 0.6199], ["O", 0.4525, 0.7033, 0.4697], ["O", 0.9532, 0.991, 0.5264], ["O", 0.1828, 0.524, 0.7352], ["O", 0.7263, 0.2456, 0.5469], ["O", 0.0458, 0.2778, 0.5941], ["O", 0.4576, 0.5657, 0.6111], ["O", 0.7135, 0.1483, 0.3605], ["B", 0.7198, 0.563, 0.525], ["O", 0.563, 0.1186, 0.6276], ["B", 0.7044, 0.427, 0.586], ["O", 0.4163, 0.7373, 0.2513], ["O", 0.9078, 0.7229, 0.8059], ["O", 0.4407, 0.9495, 0.8984], ["O", 0.2856, 0.0405, 0.3392], ["B", 0.2089, 0.0983, 0.3452], ["B", 0.9393, 0.019, 0.5711], ["B", 0.0381, 0.9696, 0.503], ["O", 0.6442, 0.7724, 0.2321], ["O", 0.8718, 0.0793, 0.5783], ["O", 0.2195, 0.9464, 0.5972], ["O", 0.3537, 0.8954, 0.3552], ["O", 0.4519, 0.2433, 0.2726], ["O", 0.3921, 0.167, 0.5065], ["O", 0.9941, 0.642, 0.3961], ["B", 0.5551, 0.0256, 0.8145], ["O", 0.5275, 0.1206, 0.8074], ["B", 0.732, 0.5703, 0.4432], ["O", 0.6096, 0.4175, 0.3173], ["B", 0.3328, 0.8354, 0.8956], ["O", 0.9082, 0.7093, 0.3358], ["B", 0.3162, 0.6203, 0.2543], ["O", 0.4086, 0.4261, 0.8379], ["B", 0.8841, 0.3834, 0.3293], ["O", 0.0472, 0.368, 0.233], ["B", 0.492, 0.1417, 0.6588], ["O", 0.2175, 0.8315, 0.2577], ["O", 0.1343, 0.5637, 0.877], ["B", 0.9448, 0.291, 0.2576], ["O", 0.0476, 0.5032, 0.6753], ["O", 0.1409, 0.0825, 0.2963], ["O", 0.0662, 0.3964, 0.823], ["O", 0.5761, 0.3769, 0.5866], ["B", 0.2613, 0.9289, 0.3564], ["O", 0.3219, 0.511, 0.2496], ["O", 0.8851, 0.3342, 0.2867], ["O", 0.7923, 0.6247, 0.4032], ["O", 0.1471, 0.8474, 0.3761], ["B", 0.3099, 0.3131, 0.3839], ["O", 0.5957, 0.53, 0.5307], ["O", 0.0394, 0.2376, 0.7705], ["B", 0.3416, 0.4181, 0.2616], ["B", 0.7962, 0.0699, 0.2765], ["O", 0.8409, 0.2373, 0.6129], ["O", 0.0336, 0.9693, 0.4555], ["B", 0.1321, 0.032, 0.4251], ["O", 0.4127, 0.3465, 0.4115], ["B", 0.9213, 0.6713, 0.6287], ["O", 0.6351, 0.5882, 0.6944], ["O", 0.8027, 0.4276, 0.3358], ["O", 0.8818, 0.1682, 0.712], ["B", 0.8141, 0.4068, 0.8458], ["B", 0.2723, 0.9628, 0.6405], ["O", 0.0587, 0.4796, 0.5954], ["O", 0.1124, 0.0471, 0.3798], ["O", 0.5628, 0.3268, 0.8029], ["B", 0.7983, 0.9344, 0.3399], ["B", 0.383, 0.8281, 0.7702], ["B", 0.262, 0.6084, 0.8792], ["O", 0.5739, 0.0259, 0.5571], ["B", 0.7728, 0.2811, 0.5916], ["B", 0.1981, 0.4144, 0.4243], ["B", 0.1971, 0.0123, 0.5644], ["O", 0.6975, 0.3976, 0.7372], ["B", 0.3321, 0.7915, 0.3805], ["O", 0.3491, 0.8715, 0.7317], ["B", 0.1243, 0.5759, 0.7101], ["B", 0.6628, 0.2913, 0.7117], ["O", 0.9774, 0.9085, 0.7616], ["O", 0.5691, 0.7891, 0.6141], ["B", 0.4795, 0.1504, 0.2814], ["O", 0.7361, 0.2368, 0.709], ["O", 0.2506, 0.1415, 0.5672], ["B", 0.7285, 0.7649, 0.252], ["B", 0.8378, 0.6276, 0.8367], ["B", 0.7938, 0.113, 0.3799], ["B", 0.9772, 0.8925, 0.6335], ["B", 0.6002, 0.2447, 0.818], ["O", 0.2395, 0.2928, 0.2549], ["B", 0.4566, 0.788, 0.6169], ["O", 0.1987, 0.6041, 0.2616], ["B", 0.2395, 0.8099, 0.7067], ["B", 0.9182, 0.1974, 0.5951], ["B", 0.5036, 0.3634, 0.2906], ["B", 0.3456, 0.2176, 0.5383], ["O", 0.3298, 0.7026, 0.7814], ["O", 0.2262, 0.3551, 0.3894], ["O", 0.7777, 0.5263, 0.5572], ["B", 0.9771, 0.3245, 0.3986], ["O", 0.5481, 0.2363, 0.6904], ["O", 0.2532, 0.0929, 0.4421], ["O", 0.8151, 0.5078, 0.8264], ["B", 0.8437, 0.7648, 0.3207], ["O", 0.0766, 0.3855, 0.4285], ["O", 0.3446, 0.6758, 0.6197], ["O", 0.5993, 0.1261, 0.485], ["O", 0.7367, 0.4278, 0.256], ["O", 0.7965, 0.6545, 0.8761], ["O", 0.5697, 0.164, 0.3118], ["O", 0.8148, 0.9772, 0.2949], ["B", 0.5337, 0.0144, 0.6016], ["O", 0.7798, 0.7375, 0.7457], ["O", 0.9531, 0.7865, 0.6102], ["O", 0.3116, 0.532, 0.8701], ["O", 0.3182, 0.5065, 0.7873], ["B", 0.0382, 0.4594, 0.8559], ["B", 0.0307, 0.536, 0.6307], ["O", 0.2112, 0.6988, 0.3918], ["O", 0.0142, 0.0822, 0.7143], ["O", 0.5014, 0.5632, 0.434], ["H", 0.4974, 0.7436, 0.2442], ["H", 0.0893, 0.4571, 0.2422], ["H", 0.1995, 0.6849, 0.2607], ["H", 0.8115, 0.4266, 0.2468], ["H", 0.7103, 0.1303, 0.8471], ["H", 0.5145, 0.9409, 0.8991], ["H", 0.1502, 0.7502, 0.8945], ["H", 0.7318, 0.5805, 0.8922]]}, "definitions": "The barrier for holes is the channel's valence edge less the insulator's, and that for electrons is the insulator's conduction edge less the channel's. By our own rule, the glass's valence edge passes over one filled level for every 20 anions, which in oxides usually puts it 0.2 to 0.7 eV under the highest, and with nitrogen can put it further. Its conduction edge passes over up to as many empty levels that are spread over fewer than ten atoms.", "run_times": ["r²SCAN and HSE06 on the channel in our DFT code, 2 runs (3 to 12 atoms): 17 to 235 s each on 16 vCPUs (AMD EPYC, Intel Xeon).", "melt, quench and vibrations of the glass with PET-MAD, 6 runs (130 atoms): 1,594 to 1,760 s each on 4 vCPUs (Intel Xeon).", "r²SCAN relaxation of the glass in our DFT code, 6 runs (130 atoms): 505 to 1,236 s each on 16 vCPUs (AMD EPYC, Intel Xeon).", "levels of the glass in our DFT code, once with HSE06 and twice with dielectric-dependent PBE0, 6 runs (130 atoms): 222 to 370 s each on 16 vCPUs (AMD EPYC, Intel Xeon).", "melt and quench of the film with PET-MAD, 16 runs (192 atoms): 2,546 to 3,431 s each on 4 vCPUs (AMD EPYC).", "relaxation of the sheet on the film with PET-MAD and D3, 16 runs (228 atoms): 662 to 949 s each on 4 vCPUs (AMD EPYC).", "r²SCAN+rVV10 relaxation of the stack in our DFT code, 16 runs (228 atoms): 92 to 253 s each on 16 vCPUs (AMD EPYC, Intel Xeon)."]}